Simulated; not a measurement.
{"formula": "AcFeCoB2", "space_group": "I-4m2", "property": "Mössbauer parameters", "of": {"nucleus": "57Fe"}, "method": {"name": "r²SCAN", "program": "dft"}, "notes": ["The parameters are for atoms at rest. Velocities are for the γ ray of 14.41 keV. The splitting has the sign of eQVzz, for the excited level's tabulated quadrupole moment Q of +160 mb (Stone, IAEA, INDC(NDS)-0833, 2021).", "The isomer shift is against α-iron, at room temperature, from the density at the nucleus by a straight line that is fitted to the measured shifts of 37 sites. A negative field opposes the moment. The field's orbital and dipolar parts are left out. It isn't given as a value for a metal that is under two thirds Fe or has a platinum metal, since in our tests it was 8 to 20 T too small in FeNi, FePt and FeRh, so a small one can even have the wrong sign.", "The gradients are those of the magnetic state, whose order, uneven filling of the orbitals or slight distortion can give a site a gradient or an asymmetry that the structure's symmetry forbids.", "The values leave out spin–orbit coupling.", "The remaining notes are on the crystal's structure and ground state.", "r²SCAN puts the magnetic metals Cr, Fe and Co too low in energy beside many of their compounds, so one that has been made can seem unstable, most of all where that element is among its competing phases."], "caution": "The crystal's structure or ground state is in some doubt; see the notes after the results.", "values": {"sites": {"Fe": {"isomer_shift_mm_per_s": -0.14, "quadrupole_splitting_mm_per_s": 0.91, "Vzz_1e21_V_per_m2": 5.48, "asymmetry": 0, "Vzz_axis": "along c", "contact_hyperfine_field_T": null, "spin_moment_in_atomic_sphere_μB": 0.74}}}, "structure": {"cell": {"a": 3.692, "c": 10.483}, "sites": [["Ac", "2a", 0, 0, 0], ["Fe", "2c", 0, 0.5, 0.25], ["Co", "2d", 0, 0.5, 0.75], ["B", "4e", 0, 0, 0.3198]], "relaxed_in": "r²SCAN", "starting_structure": "a calculated one from the Alexandria database"}, "ground_state": {"method": "r²SCAN", "program": "dft", "energy_above_hull_meV_per_atom": 121, "magnetic_order": "ferrimagnetic", "kind_of_order_is_decided_in_this_method": false}, "notes_on_the_results": {"notes": ["At Fe the calculation gives a contact hyperfine field of −0.5 T.", "By Löwdin's projections, Fe's d orbitals hold 6.87 electrons, and dxy + dx²−y² − (dxz + dyz)/2 − dz² is −0.14, with z along the axis of Vzz. These counts move charge from anions to cations, so they compare only between sites with like neighbours, and to about 0.03 electron. A positive imbalance makes Vzz more positive, but uneven p orbitals, which aren't counted, often outweigh it.", "The remaining notes are on the crystal's structure and ground state.", "The magnetic order is undecided, since the lowest states are too close to rank with confidence. DFT often gives a metal weak moments that the real one lacks, so this one's may not be real."]}, "run_times": {"this_property": ["r²SCAN single point with electric field gradients (5 atoms, 6,561 k-points, spin-polarised): 1.8 min on 16 vCPUs (Intel Xeon).", "r²SCAN single point with electric field gradients (5 atoms, 2,700 k-points, spin-polarised): 99 s on 4 vCPUs (AMD EPYC).", "r²SCAN single point (5 atoms, 1,200 k-points, spin-polarised): 55 s on 4 vCPUs (AMD EPYC).", "Together these used 40 vCPU-minutes."]}}